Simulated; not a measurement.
{"formula": "Ca2ZnTeO6", "space_group": "R-3", "property": "relaxed structure and formation energy", "method": {"name": "r²SCAN", "program": "dft", "known_error": "On oxides and halides in our tests, it missed measured formation enthalpies by 0.07 eV per atom and volumes by 1% on average. Its competing phases and elements may have used one too. Put on one zero, their energies agreed within 0.13 meV per atom in nine of ten, but about one magnetic run in fifty ended in another state."}, "notes": ["A learned potential took the relaxation's first steps, and DFT finished it. No distortion of lower symmetry was looked for, except any that an order of spins or orbitals brings, so the crystal may be unstable against one.", "The values with spin–orbit coupling rest on a further run, with no atom moved. All the others leave it out.", "The hull is built from a list of measured and predicted phases of these elements, in the same method. Most of those were relaxed by a learned potential and then loosely by DFT, which in a few left the potential's cell as it was.", "Through its 9 O, Ca shares faces with 1 Zn and 1 Te, edges with 6 Ca, 3 Zn and 3 Te, and corners with 6 Ca. Through its 6 O, Zn shares faces with 2 Ca, edges with 6 Ca, and corners with 6 Te. Through its 6 O, Te shares faces with 2 Ca, edges with 6 Ca, and corners with 6 Zn.", "The formation energy is relative to fcc Ca, hcp Zn, trigonal Te and O₂ molecules.", "Our list of phases has no other structure of this formula, so none was compared.", "The gap in r²SCAN is typically 20 to 30% too narrow, by our tests."], "structure": {"cell": {"a": 5.554, "c": 13.302}, "sites": [["Ca", "6c", 0, 0, 0.2544], ["Zn", "3a", 0, 0, 0], ["Te", "3b", 0, 0, 0.5], ["O", "18f", 0.0198, 0.4269, 0.2493]], "relaxed_in": "r²SCAN", "before_relaxation": {"source": "a calculated one from the Alexandria database", "space_group": "R3", "cell": {"a": 5.606, "c": 13.743}, "sites": [["Ca", "3a", 0, 0, 0], ["Ca", "3a", 0, 0, 0.4977], ["Zn", "3a", 0, 0, 0.2367], ["Te", "3a", 0, 0, 0.7285], ["O", "9b", 0.0087, 0.4184, 0.4704], ["O", "9b", 0.0904, 0.7293, 0.3083]]}}, "values": {"formation_energy_eV_per_atom": -2.214, "energy_above_hull_meV_per_atom": 62, "cohesive_energy_eV_per_atom": 4.71, "band_gap_eV": 3.07, "gap_is_direct": false, "least_direct_gap_eV": 3.1, "density_g_per_cm3": 5.17, "volume_Å3_per_atom": 11.85, "magnetic_order": "none", "formation_energy_with_spin_orbit_eV_per_atom": -2.207, "band_gap_with_spin_orbit_eV": 3.07, "least_direct_gap_with_spin_orbit_eV": 3.1, "dimensions_of_bonding": 3, "is_polar": false, "nearest_neighbours_Å": {"Te–O": 1.92, "Zn–O": 2.08, "Ca–O": 2.32}, "neighbours": {"Ca": "9 O (3 at 2.32, 3 at 2.68 and 3 at 2.87 Å) [3 more O at 3.24 Å]", "Zn": "6 O at 2.08 Å [ZnO₆ octahedron, angles 86 to 94°]", "Te": "6 O at 1.92 Å [TeO₆ octahedron]", "O": "1 Te at 1.92 Å, 1 Zn at 2.08 Å and 3 Ca (1 at 2.32, 1 at 2.68 and 1 at 2.87 Å)"}, "shortest_distances_of_other_pairs_Å": {"Ca–Zn": 3.37, "Ca–Ca": 3.83}, "lowest_mixture_of_other_formulas": [{"formula": "Ca3Zn3Te2O12", "space_group": "Ia-3d", "share_of_atoms": 0.667, "formation_energy_eV_per_atom": -2.105, "structure_is_from": "the Materials Project"}, {"formula": "Ca3TeO6", "space_group": "P2_1/c", "share_of_atoms": 0.333, "formation_energy_eV_per_atom": -2.618, "structure_is_from": "the Materials Project"}], "energy_above_that_mixture_meV_per_atom": 62}, "notes_on_the_results": {"notes": ["The crystal's relaxation began in space group R3 with 10 atoms in the primitive cell, and ended within 0.03 Å of the higher symmetry of space group R-3.", "No moments survive from a start with parallel spins.", "The band gap is indirect, from the zone-boundary point k = (0, 0.5, 1) to Γ. The least direct gap lies at Γ. Here k is in the reciprocal axes of the conventional cell."]}, "run_times": {"relaxation_and_ground_state": ["The learned potential PET-MAD, first guess at the structure, which DFT may not use (10 atoms): 19 s on 4 vCPUs (AMD EPYC).", "r²SCAN single point, 2 runs (10 atoms): 8 s (4×4×4 k-mesh) and 11 s (80 k-points, spin-polarised) on 4 vCPUs (AMD EPYC).", "r²SCAN relaxation (10 atoms, 80 k-points, 9 steps): 20 s on 4 vCPUs (AMD EPYC).", "r²SCAN relaxation (10 atoms, 7×7×7 k-mesh, 2 steps): 11 s on 16 vCPUs (AMD EPYC).", "r²SCAN single point with band energies, 2 runs (10 atoms, 80 k-points): 8 s (bands at 25 k-points) and 20 s (bands at 91 k-points) on 4 vCPUs (AMD EPYC).", "r²SCAN+SOC single point with band energies (10 atoms, 4×4×4 k-mesh, bands at 10 k-points): 21 s on 4 vCPUs (AMD EPYC).", "Together these used 10 vCPU-minutes."]}}